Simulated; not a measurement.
{"material": "amorphous Hf₃₅Al₃₁Si₂₆Zr₈ oxide", "nominal_atomic_percent": {"Al": 10.9, "Hf": 12.3, "O": 64.85, "Si": 9.14, "Zr": 2.81}, "how_its_cells_were_made": "The learned potential PET-MAD-S 1.6 cooled 6 melts of about 99 atoms (starting temperature 4200 to 4500 K) at 93 to 99 K/ps, with its pressure corrected to DFT's, to 45% of their starting temperature, and then to 300 K in a few ps. VASP, in r²SCAN+rVV10 without spin, then relaxed each glass's atoms and volume at 0 K. Springs kept the hot anions from pairing. So fast a quench leaves more disorder than a real glass has, and the composition may really crystallise or unmix.", "cells": 6, "density": {"method": "The volume that VASP's r²SCAN+rVV10 gave after the learned potential's quench.", "known_error": "It was 4% from the measured density (root mean square) in 45 oxide glasses and dense films.", "g_per_cm3": 5.41}, "thermal_conductivity": {"method": "Calculated by the harmonic theory of Allen and Feldman, in r²SCAN+rVV10 without spin, by our plane-wave PAW DFT code. That relaxed each cell's atoms again at its volume, to 0.003 eV/Å, and found its force constants by perturbation theory, at 500 eV and Γ. They were interpolated to 4×4×4 wavevectors, with the long-ranged forces of the Born charges. A mode's diffusivity sums its couplings to the others by the heat flux, and we gave that sum's delta function a Gaussian's standard deviation of 1.3 to 1.4 meV, which is four spacings of the lower half of the modes. The modes have Bose–Einstein statistics, and the structure is frozen at every temperature. Anharmonicity, the long free paths of sound waves, any electrons' heat and a film's interfaces are left out.", "known_error": "It usually reads low, and it failed its check on films. For about 55 bulk oxide glasses at room temperature, it gave a median 0.8 of the measured value, and 0.65 to 1.1 for eight in ten. About a quarter of those were measured as diffusivities, which we multiplied by our own heat capacities. For 19 oxide and nitride films the median was 0.8 too, but that range was 0.5 to 1.6, and it predicted the changes between one laboratory's films no better than assuming none. In–Zn and In–Ga–Zn oxides read 0.45 to 0.75, and no oxide of Hf or Zr could be checked. Other temperatures are nearly unchecked, and the cold values can be much lower still, as Si₃N₄'s was at 100 K.", "numerical_tests": "In tests on three to fourteen oxide cells each, other k-points, a higher cutoff or HSE06 moved the value at 300 K by under 2%. Twice the atoms moved Al₂O₃'s by 2%, and SiO₂'s by −1 ± 8%. VASP's force constants, with our own sum, agreed within 3% in two cells.", "at_300_k_w_per_m_k": 0.765, "its_standard_error_over_the_cells": 0.02, "by_cell_at_300_k_w_per_m_k": {"1": 0.798, "2": 0.774, "3": 0.81, "4": 0.681, "5": 0.711, "6": 0.82}, "thermal_diffusivity_at_300_k_mm2_per_s": 0.338, "by_temperature_w_per_m_k": {"100 K": 0.351, "150 K": 0.502, "200 K": 0.616, "250 K": 0.702, "300 K": 0.765, "400 K": 0.849, "500 K": 0.899, "600 K": 0.929}}, "minimum_thermal_conductivity": {"method": "Cahill and Pohl's formula, for comparison, with the speeds of sound from Voigt's averages of VASP's r²SCAN+rVV10 elastic constants. For those a learned potential proposed how the ions follow a strain.", "known_error": "For about 75 oxides and nitrides, the value at 300 K was a median 1.0 times the measured one, and 0.7 to 1.6 for eight in ten. Such cells' Young's moduli average about a fifth under the measured ones, so the speeds are probably a tenth low.", "longitudinal_and_transverse_speeds_km_per_s": [5.31, 2.92], "at_300_k_w_per_m_k": 1.0, "at_high_temperature_w_per_m_k": 1.2}, "thermodynamics": {"method": "Our harmonic sums over the same r²SCAN+rVV10 modes of our DFT code, at constant volume.", "known_error": "They weren't checked against measurements. They leave out anharmonicity, expansion, the glass transition and the configurational entropy.", "heat_capacity_j_per_g_k": {"100 K": 0.155, "150 K": 0.242, "200 K": 0.315, "250 K": 0.373, "300 K": 0.418, "400 K": 0.482, "500 K": 0.52, "600 K": 0.545}, "vibrational_entropy_at_300_k_j_per_k_and_mole_of_atoms": 16.5, "zero_point_energy_mev_per_atom": 84.1}, "vibrations": {"method": "Our sums over the same harmonic r²SCAN+rVV10 modes and Allen–Feldman diffusivities of our DFT code, with the cells pooled. A participation ratio is 1 where all atoms share a mode's energy equally.", "known_error": "They weren't checked against measurements. In four cells of various glasses, VASP's wavenumbers agreed within about 5 cm⁻¹ (root mean square). So small a cell describes the lowest band poorly, and overstates a localised mode's participation ratio.", "columns": ["per cent of the modes", "their mean diffusivity in mm²/s", "per cent of the conductivity at 300 K", "their mean participation ratio at Γ", "per cent of the infrared intensity at Γ, by the Born charges of every cell"], "by_wavenumber_per_cm": {"0 to 100": [6.8, 0.607, 17.8, 0.18, 0.5], "100 to 200": [14.5, 0.382, 23.0, 0.31, 2.8], "200 to 300": [14.5, 0.338, 18.9, 0.4, 7.3], "300 to 400": [13.3, 0.306, 14.2, 0.4, 10.7], "400 to 500": [12.5, 0.285, 10.7, 0.38, 14.2], "500 to 600": [10.7, 0.261, 7.1, 0.33, 15.0], "600 to 700": [7.8, 0.257, 4.1, 0.28, 11.3], "700 to 800": [5.6, 0.205, 1.9, 0.18, 8.8], "800 to 900": [5.2, 0.166, 1.1, 0.14, 10.2], "900 to 1000": [5.0, 0.164, 0.8, 0.12, 8.8], "1000 to 1100": [3.0, 0.153, 0.3, 0.08, 6.9], "1100 to 1200": [1.0, 0.112, 0.1, 0.03, 2.8], "1200 to 1300": [0.2, 0.029, 0.0, 0.02, 0.5]}}, "dielectric_response": {"method": "Perturbation theory in r²SCAN+rVV10 by our DFT code, on a shifted 2×2×2 mesh, with the ions' part from the harmonic modes at Γ. One soft mode can dominate that part in a cell, so these are medians over every cell.", "known_error": "These weren't themselves checked against measurements. In 356 oxide cells both constants were a median 2% above those of a method in VASP, whose static constant erred by about 25% against measured oxides. That one was 1.6 to 1.8 times too high for five of nine films with much La or Zr, and only 0.4 to 0.6 of the four highest measured constants, those of Nb₂O₅, SrTa₂O₆, LaLuO₃ and a bismuth borate.", "electronic_dielectric_constant": 3.3, "static_dielectric_constant": 10.8, "mean_born_charges_e": {"Al": 2.91, "Hf": 4.66, "O": -2.06, "Si": 3.39, "Zr": 4.67}}, "run_times": ["r²SCAN+rVV10 relaxation, perturbation theory with a field and Allen–Feldman sums in our DFT code, 6 runs (97 to 102 atoms): 452 to 641 s each on 16 vCPUs (AMD EPYC)."]}